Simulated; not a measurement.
{"defect": "Sn in place of Ga", "place": "6.3 Å into the amorphous InGa₃Zn₂O₈ from interface 1, amorphous InGa₃Zn₂O₈ under amorphous HfO₂", "stack": "amorphous HfO₂ on amorphous InGa₃Zn₂O₈", "series": ["Sn on the Ga site of amorphous InGa₃Zn₂O₈ in a stack of amorphous HfO₂ on amorphous InGa₃Zn₂O₈, by its depth at interface 1, amorphous InGa₃Zn₂O₈ under amorphous HfO₂"], "model": "The clean cell has 260 atoms and is 11.0 × 11.0 Å in the plane. It repeats 14 Å of amorphous InGa₃Zn₂O₈ and 12 Å of amorphous HfO₂, with no vacuum. The periodic stack has 14 Å of amorphous InGa₃Zn₂O₈ and 12 Å of amorphous HfO₂, with two abrupt interfaces and no hydrogen. Both glasses were melted and quenched together, with walls to keep their cations from mixing, on the learned potential NEP89, and then annealed on the learned potential PET-MAD, while a restraint kept the layers from polarising along the normal. This one was chosen from 8 that r²SCAN relaxed, by their energies, gaps, built-in fields and odd coordinations. It was quenched as InGaZnO₄, and Ga then replaced half of the In, evenly in depth and on the sites with fewer neighbours. r²SCAN aged it by keeping whichever of 601 local disturbances lowered it, and relaxed its atoms and its period at a fixed area. The glass rearranged on that replacement, with atoms moving by up to 2.3 Å, so a site may have other neighbours than in the InGaZnO₄ stack. It is one model of many possible local structures.", "method": "Plane-wave PAW DFT in our DFT code, with waves that fade out about a cutoff of 510 eV and end at 561, the one k-point (¼, ¼, ¼) and 0.01 eV of Gaussian smearing. The meta-GGA r²SCAN and the screened hybrid HSE06 each relaxed all the atoms, at a fixed lattice. The learned potential PET-MAD, which knows no charge, relaxed 42 starts near this site and proposed 12 forms. Rough neutral single points, and then the relaxed states' orbitals, suggested which charges could be stable with the Fermi level between about 0.0 and 3.1 eV on HSE06's scale below. No charge past ±4 was tried, nor past ±2 in a cell that differs from the clean one only by an O atom or an added H. r²SCAN relaxed the likeliest forms, and some that were built by rule, with the charge +1 or 0. In each charge that it held, it also relaxed any new form among the lowest two that another learned potential found from those forms and 32 or more distortions. That search had two rounds, whose starts and forms are counted together, repeats included. The second had more and other distortions, and handed up to twice as many forms to r²SCAN. HSE06 relaxed the lowest of them and further starts, with the charge +1 or 0. Each charge's lowest state was then solved again, in every functional, with a free spin and a search for lower electronic states. A charge counts only if it stays at the defect. Its periodic images are removed by this study's own solution of Komsa and Pasquarello's model, with a Gaussian charge and a fitted dipole between layers of calculated permittivity, lined up at the far atoms. As a check, HSE06 relaxed each state again in a cell of twice the area, without that search. A layer's band edges are calculated apart, in the same functional on a k-mesh, and lined up by the potential at its inner atoms. They are the bulk material's, and lack a thin layer's confinement, though a monolayer's are those of the lone sheet. A crystal's have r²SCAN's shift from spin–orbit coupling, which nothing else has, and a glass's lie in the tails of its bands. No energy has vibrations or temperature.", "known_errors": "Against 10 measured levels of dangling bonds at Si and SiC under SiO₂, HSE06 was 0.58 eV off on average (28% of the gap). That failed our check, as it did no better between like cases than predicting no change. On Si its +1/0 levels were on average 0.31 eV too low (28%), and its 0/−1 levels 0.13 eV too high (12%). On SiC those of a C adatom over a second-layer C, which may not be the measured centre, were 2.01 eV too high (62%). Against 46 measured levels of main-group defects in bulk crystals, placed in the middle of such stacks' channels, HSE06 gave a value for 43, and was 0.13 eV off on average (7% of the gap). That missed our marks, but beat predicting no change between like cases. Against 24 measured levels of transition metals placed likewise, HSE06 was 0.18 eV off on average (13% of the gap). That passed our check. Against 9 measured levels in insulators, which are less surely assigned, HSE06 gave a value for 7, and was 0.54 eV off on average (8% of the insulator's calculated gap), mostly too low. That missed our marks, but beat predicting no change between like cases. Against 36 measured valence offsets at insulators, HSE06 was 0.73 eV off on average (36% of their size), mostly too low. That missed our marks, but beat predicting no change between like cases. HSE06's isotropic hyperfine couplings were a median of 22% from 9 measured ones. That missed our marks, but beat predicting no change between like cases. A 4×4 k-mesh moved r²SCAN's formation energies of seven defects by up to 0.03 eV (about 1%) in a stack on Si that is 12 Å wide, and a Si vacancy's by 0.18 eV (about 5%) in one of 11 Å. The search for forms had one round unless the method says two, and it can miss a lower one, above all in a glass. After one round, a harder search put some charge over 0.1 eV lower in r²SCAN in 18 of 70 random defects, by 0.55 eV on average (19% of those formation energies) and up to 1.3. After two, a third round did so in 8 of 50 others, by 0.47 eV on average (23% of those formation energies) and up to 1.0. A state with fewer than two unpaired electrons had our DFT code's light search for lower electronic states, and its standard one lowered none of 180 such states. In 139 defects, VASP's r²SCAN levels on the same structures differed by 0.02 eV on average (0.8% of the first layer's HSE06 gap).", "notes": ["None of the other charges that were tried gave HSE06 a deep level in that range. This cell can't show a shallow level.", "In HSE06 the valence band of amorphous HfO₂ reaches into the gap of amorphous InGa₃Zn₂O₈, to 0.37 eV, so a level or a Fermi level under that lies in that band."], "conventions": "Edges, levels and orbitals count from each functional's own valence edge of amorphous InGa₃Zn₂O₈, where that layer comes nearest to the defect. A formation energy has the Fermi level there, and exchanges atoms with grey Sn and α-Ga. A solid element has its r²SCAN structure, a dense k-mesh, and no spin unless it's Cr, Mn, Fe, Co or Ni. A hybrid's energy for a metal is a doubtful zero, as the program often warned there of an unstable state, and its search lowered Co and Ni by 0.1 to 0.3 eV an atom. Atoms keep their numbers in the clean stack. The near atoms' places count from the defect's centre, with z across the layers. Each is at its periodic image nearest that, so a bond may cross the cell's edge. An IAO charge is an atom's charge in our DFT code's intrinsic atomic orbitals.", "the_site_in_the_clean_stack_in_HSE06": {"atoms": [{"atom": "Ga8", "bonds_angstrom": ["O 1.839", "O 1.880", "O 1.943", "O 2.067", "O 2.098"], "iao_charge": 1.08}]}, "band_edges_eV": {"HSE06": {"amorphous InGa₃Zn₂O₈": {"valence": 0.0, "conduction": 2.86}, "amorphous HfO₂": {"valence": 0.37, "conduction": 5.93}}, "HISS": {"amorphous InGa₃Zn₂O₈": {"valence": 0.0, "conduction": 3.81}, "amorphous HfO₂": {"valence": 0.4, "conduction": 6.76}}, "TASK": {"amorphous InGa₃Zn₂O₈": {"valence": 0.0, "conduction": 2.71}, "amorphous HfO₂": {"valence": 0.24, "conduction": 5.55}}, "r²SCAN": {"amorphous InGa₃Zn₂O₈": {"valence": 0.0, "conduction": 1.71}, "amorphous HfO₂": {"valence": 0.26, "conduction": 4.7}}}, "lowest held charges as the Fermi level rises through the gap of amorphous InGa₃Zn₂O₈": {"HSE06": ["+1"], "HISS": ["+1"], "TASK": ["+1"], "r²SCAN": ["+1"]}, "charge_states": [{"charge": "+1", "formation_energy_eV": {"HSE06": -1.36, "HISS": -1.94, "r²SCAN": -0.6}, "in_HSE06": {"net_spin_moment_mu_B": 0, "atoms": [{"atom": "Sn261", "bonds_angstrom": {"O253": 1.971, "O119": 2.035, "O235": 2.086, "O206": 2.109, "O211": 2.118, "O112": 2.132}, "iao_charge": 1.77}, {"atom": "Ga13", "bonds_angstrom": {"O102": 1.882, "O110": 1.89, "O107": 1.915, "O222": 1.954, "O231": 2.037}, "iao_charge": 1.03, "iao_charge_in_the_clean_stack": 1.02}, {"atom": "O206", "bonds_angstrom": {"Ga18": 1.816, "In24": 2.092, "Sn261": 2.109}, "bond_angles_degrees": [96.1, 98.7, 140.5], "iao_charge": -0.84, "iao_charge_in_the_clean_stack": -0.82}], "new_bonds_angstrom": {"O112–Sn261": 2.13, "O119–Sn261": 2.04, "O206–Sn261": 2.11, "O211–Sn261": 2.12, "O235–Sn261": 2.09, "O253–Sn261": 1.97}, "broken_bonds_angstrom": {"Ga13–O206": 3.17}, "largest_move_of_a_host_atom_angstrom": {"within 5 Å": 1.16, "beyond": 0.29}, "included_correction_for_periodic_images_eV": 0.02, "near_atoms_angstrom": {"Sn261": [0.0, 0.0, 0.0], "O253": [0.79, 1.57, -0.9], "O119": [-1.37, -1.5, 0.15], "O235": [1.46, -1.49, -0.11], "O206": [-0.47, -0.42, -2.01], "O211": [-1.68, 1.11, 0.66], "O112": [1.12, 0.25, 1.8], "Ga18": [-1.91, -1.47, -1.66], "Zn42": [2.84, -0.74, 0.93], "In24": [0.01, 1.43, -2.85], "Ga12": [0.46, -0.79, 3.27], "Zn47": [-3.46, 0.57, 0.0], "Ga29": [-1.64, 2.8, 1.44], "Ga4": [1.38, -3.26, -0.58], "Zn56": [2.1, 2.87, -0.62], "O68": [-3.22, -0.22, -1.75], "In34": [-1.43, -3.11, 1.41], "O222": [1.41, -0.79, -3.9], "O231": [-0.18, 1.07, -4.91], "Ga13": [-0.1, -0.95, -5.12], "O102": [-0.14, -2.82, -4.85], "O110": [-1.91, -0.78, -5.62], "O107": [1.18, -0.71, -6.51]}}, "change of HSE06's formation energy in a cell of twice the area, eV": 0.02, "higher_forms_without_the_electronic_search": {"HSE06": [{"eV_higher": 0.16, "net_spin_moment_mu_B": 0, "new_bonds_angstrom": {"O112–Sn261": 2.02, "O119–Sn261": 1.98, "O211–Sn261": 2.08, "O235–Sn261": 2.1, "O253–Sn261": 1.94}}], "r²SCAN": [{"eV_higher": 0.14, "net_spin_moment_mu_B": 0, "new_bonds_angstrom": {"O112–Sn261": 2.03, "O119–Sn261": 1.99, "O211–Sn261": 2.09, "O235–Sn261": 2.1, "O253–Sn261": 1.95}}, {"eV_higher": 0.23, "net_spin_moment_mu_B": 0, "new_bonds_angstrom": {"Ga3–O78": 2.08, "Zn42–O101": 2.07, "O112–Sn261": 1.98, "O119–Sn261": 2.01, "O211–Sn261": 2.22, "O235–Sn261": 2.08, "O253–Sn261": 1.95}, "broken_bonds_angstrom": {"Ga3–O101": 2.84, "Zn42–O112": 3.69}}]}}], "charges_tried_and_not_held": {"HSE06": {"0": "an electron lay in the stack's own empty states, wholly or in part"}, "r²SCAN": {"0": "an electron lay in the stack's own empty states, wholly or in part"}}, "agreement_of_the_functionals": {"formation_energies_of_one_sign": "1 of 1"}, "run_times": ["r²SCAN relaxation in our DFT code, 10 runs (260 atoms): 191 to 343 s each on 16 vCPUs (AMD EPYC, Intel Xeon).", "search of the defect's forms with the learned potential PET-MAD, 2 runs (260 atoms): 259 to 375 s each on 16 vCPUs (AMD EPYC).", "r²SCAN single point with a search for lower states in our DFT code, 2 runs (260 atoms): 180 to 201 s each on 32 vCPUs (AMD EPYC).", "r²SCAN rough single points on the proposed forms in our DFT code, 2 runs (260 atoms): 80 to 351 s each on 16 vCPUs (AMD EPYC, Intel Xeon).", "relaxations with a learned potential, and not DFT, 2 runs (260 atoms): 6 to 12 s each on one shared H100.", "HSE06 relaxation in our DFT code (260 atoms): 405 s on 32 vCPUs (AMD EPYC).", "HSE06 single point with a search for lower states in our DFT code (260 atoms): 1,134 s on 32 vCPUs (AMD EPYC).", "HSE06 relaxation in our DFT code, 4 runs (260 to 520 atoms): 21 to 54 s each on one H200.", "HSE06 single point with a search for lower states in our DFT code (260 atoms): 59 s on one H200.", "HISS single point with a search for lower states in our DFT code (260 atoms): 97 s on one H200.", "HISS single point with a search for lower states in our DFT code (260 atoms): 1,857 s on 32 vCPUs (Intel Xeon).", "TASK single point with a search for lower states in our DFT code, 2 runs (260 atoms): 179 to 219 s each on 32 vCPUs (AMD EPYC).", "HSE06 relaxation in our DFT code (520 atoms): 67 s on one H100."]}